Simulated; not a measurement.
{"formula": "Ba2CaOsO6", "space_group": "Fm-3m", "property": "magnetic moments under pressure", "method": {"name": "r²SCAN, from cells of slightly less and more volume with the shape and atoms relaxed, at 0 K", "program": "dft", "known_error": "In our tests of r²SCAN on three strongly magnetic metals, the net moment's fall with pressure was within 12% of the measured one in two of them, but three times too small in YFe₂, and in 29 crystals whose d ln m/d ln V was 1 or more, another meta-GGA found no magnetic order in half, and typically differed by a factor of two in the rest."}, "notes": ["The values leave out spin–orbit coupling.", "The remaining notes are on the crystal's structure and ground state.", "Without a U, r²SCAN can turn an insulating oxide or halide with moments into a metal.", "The magnetic orders were compared without spin–orbit coupling, which is strong on Os, and can change which is lowest.", "r²SCAN can give a metal moments that are too large, or that the real one lacks, and can choose the wrong order."], "caution": "The crystal's structure or ground state is in some doubt; see the notes after the results.", "structure": {"cell": {"a": 8.365}, "sites": [["Ba", "8c", 0.25, 0.25, 0.25], ["Ca", "4a", 0, 0, 0], ["Os", "4b", 0.5, 0.5, 0.5], ["O", "24e", 0.2705, 0, 0]], "relaxed_in": "r²SCAN", "starting_structure": "a measured one from the Crystallography Open Database"}, "values": {"log_moment_slope_with_log_volume": 0.04, "hydrostatic_bulk_modulus_GPa": 125}, "ground_state": {"method": "r²SCAN", "program": "dft", "energy_above_hull_meV_per_atom": 0, "magnetic_order": "ferromagnetic", "kind_of_order_is_decided_in_this_method": false}, "notes_on_the_results": {"notes": ["With 2% less and more volume (steps of 0.02 in ln V), and the shape and atoms relaxed, in the same magnetic order, the pressure changes by +2.62 and −2.37 GPa, which is a bulk modulus of 125 GPa.", "The integral of the spin density's size, which is 0.21 μB per atom, changes by −0.09% when squeezed and by +0.08% when stretched, so d ln m/d ln V is 0.04. The net moment doesn't change.", "The remaining notes are on the crystal's structure and ground state.", "The magnetic order is undecided, since the lowest states are too close to rank with confidence.", "The Os ions lie on a symmetry axis and, by a rough count from the net moment, may have their d level partly filled. Uniform strains that split it led to no clearly lower state, but no run started from a Jahn–Teller distortion that alternates from ion to ion. So r²SCAN could have missed a gap that needs such a distortion, or an order of the orbitals or charges."]}, "run_times": {"this_property": ["r²SCAN relaxation in a fixed cell, 3 runs (10 atoms, 9×9×9 k-mesh, spin-polarised): from 7 s (1 step) to 13 s (3 steps) on 16 vCPUs (AMD EPYC), summing to 29 s."]}}